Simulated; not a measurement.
{"formula": "SrLa2SnO6", "space_group": "R-3", "property": "effective masses", "method": {"name": "r²SCAN without spin–orbit coupling or phonons, as the bare bands' conductivity masses, averaged over each edge's carriers at 300 K", "program": "The DFT code and BoltzTraP2 26.3.1", "known_error": "In our tests against HSE06 with spin–orbit coupling, r²SCAN's mean masses were 8% off for the electrons of 12 semiconductors and 13% off for the holes of nine, which were mostly too light."}, "notes": ["A carrier's mass is the harmonic mean over directions.", "The distance to the next band is the least at one k-point, among the states within 0.1 eV of the edge.", "Coordinates of k are in the reciprocal axes of the conventional cell.", "The remaining notes are on the crystal's structure and ground state.", "The gap in r²SCAN is typically 20 to 30% too narrow, by our tests."], "structure": {"cell": {"a": 6.122, "c": 14.45}, "sites": [["Sr", "3a", 0, 0, 0], ["La", "6c", 0, 0, 0.2721], ["Sn", "3b", 0, 0, 0.5], ["O", "18f", 0.022, 0.2819, 0.5863]], "relaxed_in": "r²SCAN", "starting_structure": "a calculated one from the Alexandria database"}, "values": {"electron_mass_mₑ": 0.57, "electron_masses_by_direction_mₑ": {"in the ab plane": 0.64, "along c": 0.46}, "electron_density_of_states_mass_mₑ": 0.55, "effective_density_of_conduction_states_at_300_K_per_cm3": 1e+19, "conduction_bottom_at": "Γ", "distance_to_the_next_conduction_band_eV": 0.39, "hole_mass_mₑ": 1.3, "hole_masses_by_direction_mₑ": {"in the ab plane": 1.1, "along c": 2.6}, "hole_density_of_states_mass_mₑ": 2.9, "effective_density_of_valence_states_at_300_K_per_cm3": 1.2e+20, "valence_top_at": "zone-boundary point k = (0.5, 0, 0.5)", "distance_to_the_next_valence_band_eV": 0.32}, "ground_state": {"method": "r²SCAN", "program": "dft", "energy_above_hull_meV_per_atom": 71, "magnetic_order": "none"}, "run_times": {"this_property": ["r²SCAN single point with band energies, 2 runs (10 atoms, 4×4×4 k-mesh): 7 s (bands at 15 k-points) and 13 s (bands at 60 k-points) on 4 vCPUs (AMD EPYC).", "r²SCAN single point with band energies, 4 runs (10 atoms, 4×4×4 k-mesh): from 7 s to 10 s (both of those: bands at 320 k-points) on 16 vCPUs, summing to 35 s.", "BoltzTraP2, band interpolation and Boltzmann transport (10 atoms, 5 bands, 590 irreducible k-points): 31 s on 4 vCPUs (AMD EPYC).", "Together these used 13 vCPU-minutes."]}}